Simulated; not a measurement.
{"formula": "RbZn2(SeO3)2(OH)", "space_group": "P-1", "property": "refractive index and optical absorption", "method": {"name": "r²SCAN by independent particles, moved to HSE06's gap, without excitons, local fields, phonons or spin–orbit coupling", "program": "dft", "known_error": "In our tests on 54 crystals with direct gaps over 1.2 eV, it missed the refractive index measured below the gap by 3% on average, while Abbe numbers were about a quarter too high, and absorption near the edge was often only half the measured."}, "notes": ["Local fields, which are strong in a molecule or a molecular ion, would lower the index most along its bonds, and can halve the birefringence.", "Coordinates of k are in the reciprocal axes of the conventional cell.", "The remaining notes are on the crystal's structure and ground state.", "The gap in r²SCAN is typically 20 to 30% too narrow, by our tests."], "values": {"refractive_index_at_long_wavelengths": 1.73, "electronic_permittivity": 2.98, "refractive_index_at_589_nm": 1.75, "refractive_index_at_589_nm_by_polarisation": {"at 26° from b": 1.68, "at 35° from c": 1.78, "at 27° from a": 1.79}, "birefringence_at_long_wavelengths": 0.106, "birefringence_at_589_nm": 0.114, "abbe_number": 42, "onset_of_direct_absorption_at_1_per_μm_eV": 5.97, "onset_above_band_gap_eV": 0.15, "onset_of_direct_absorption_at_10_per_μm_eV": 6.12, "direct_absorption_at_589_nm_per_μm": 0, "efficiency_of_an_ideal_solar_cell_0.5_μm_thick_by_direct_absorption_percent": 0.0}, "structure": {"cell": {"a": 4.903, "b": 7.371, "c": 11.818, "alpha": 89.73, "beta": 102.07, "gamma": 108.9}, "sites": [["Rb", "2i", 0.0352, 0.3731, 0.2098], ["Zn", "2i", 0.3007, 0.0069, 0.1434], ["Zn", "2i", 0.4203, 0.7043, 0.5753], ["H", "2i", 0.4074, 0.9714, 0.3478], ["Se", "2i", 0.1429, 0.2557, 0.5966], ["Se", "2i", 0.3701, 0.262, 0.9257], ["O", "2i", 0.1338, 0.0387, 0.8774], ["O", "2i", 0.1974, 0.2956, 0.4604], ["O", "2i", 0.2221, 0.7624, 0.4257], ["O", "2i", 0.3147, 0.4793, 0.6655], ["O", "2i", 0.3097, 0.7533, 0.1022], ["O", "2i", 0.4261, 0.251, 0.0727], ["O", "2i", 0.4703, 0.0871, 0.3065]], "relaxed_in": "r²SCAN", "starting_structure": "a calculated one from the Materials Project"}, "ground_state": {"method": "r²SCAN", "program": "dft", "energy_above_hull_meV_per_atom": 0, "magnetic_order": "none"}, "notes_on_the_results": {"notes": ["Every transition is moved up by 1.11 eV, which makes the least direct gap 5.95 eV, as in HSE06. The band gap in HSE06 is 5.82 eV, and without phonons nothing is absorbed between the two.", "The transition across r²SCAN's least direct gap, at a point near k = (−0.26, 0.63, 0.1), is weak: its Kane energy 2|p|²/m is 0.30 eV, as a mean over polarisations. The first transition at that point whose mean Kane energy is 1 eV or more lies 1.07 eV higher.", "The polarisations' onsets lie close together: their spread, from where one reaches 1 per μm to where all do, is 0.07 eV.", "Up to 13 eV, the mean ε₂, smoothed, has peaks of 3.1 at 7.0 eV, 2.8 at 9.0 eV and 3.0 at 12.1 eV.", "The onsets share the error of HSE06's gap. In our tests on crystals other than halides to which it gave 4 to 6 eV, HSE06 missed 14 measured band gaps by 0.4 eV on average, nearly always too narrow, and 28 edges of absorption by as much, either way."]}, "run_times": {"this_property": ["HSE06 single point with band energies (26 atoms, 16 k-points, bands at 6 k-points): 43 s on 16 vCPUs (AMD EPYC).", "r²SCAN single point with independent-particle optics, 2 runs (26 atoms, 48 k-points): 24 s (1 k-point for the optics, 51 empty bands) and 5.9 min (83 empty bands) on 16 vCPUs (AMD EPYC).", "Together these used 1.9 vCPU-hours."]}}